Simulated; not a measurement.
{"formula": "Au4InSnSb2", "space_group": "I4/mmm", "property": "plasma frequency and Fermi velocity", "method": {"name": "r²SCAN", "program": "The DFT code and BoltzTraP2 26.3.1", "known_error": "In our tests on 28 metals, its plasma frequencies missed the measured ones by 13% in the median and were mostly too high, most of all in the magnets Fe and FeSn, at 1.7 and 2.6 times the measured."}, "notes": ["BoltzTraP2 interpolated the bands from 3564 irreducible k-points. The sums over the Fermi surface are at 300 K, without spin–orbit coupling. The plasma frequency is Drude's, unscreened. All electrons are taken to have one mean free path λ, which isn't calculated. Correlations that make electrons heavier are left out."], "structure": {"cell": {"a": 5.676, "c": 11.46}, "sites": [["Au", "4c", 0, 0.5, 0], ["Au", "4e", 0, 0, 0.2492], ["In", "2a", 0, 0, 0], ["Sn", "2b", 0, 0, 0.5], ["Sb", "4d", 0, 0.5, 0.25]], "relaxed_in": "r²SCAN", "starting_structure": "a calculated one from the Alexandria database"}, "values": {"plasma_frequency_eV": 8.37, "rms_fermi_velocity_1e5_m_per_s": 12.2, "resistivity_times_mean_free_path_1e-16_ohm_m2": 9.33, "lowest_plasma_frequency_eV": 7.96, "highest_plasma_frequency_eV": 8.57, "resistivity_times_mean_free_path_along_best_axis_1e-16_ohm_m2": 8.81, "resistivity_times_mean_free_path_along_worst_axis_1e-16_ohm_m2": 10.6}, "ground_state": {"method": "r²SCAN", "program": "dft", "energy_above_hull_meV_per_atom": 39, "magnetic_order": "none"}, "notes_on_the_results": {"notes": ["The plasma frequency is 8.57 eV in the ab plane and 7.96 along c, with a root mean square of 8.37. On their own k-mesh, these sums have 0.42 states per eV and atom at the Fermi level.", "The resistivity times λ is 8.81 × 10⁻¹⁶ Ω m² in the ab plane and 10.6 along c, with a harmonic mean of 9.33.", "The remaining notes are on the crystal's structure and ground state.", "The crystal's relaxation began in space group Fmmm with 8 atoms in the primitive cell, and ended within 0.03 Å of the higher symmetry of space group I4/mmm."]}, "run_times": {"this_property": ["r²SCAN single point with band energies (8 atoms, 245 k-points, bands at 79 k-points): 22 s on 4 vCPUs (AMD EPYC).", "r²SCAN single point with band energies, 10 runs (8 atoms, 245 k-points): from 11 s (bands at 183 k-points) to 35 s (bands at 1,188 k-points) on 16 vCPUs (AMD EPYC), summing to 3.6 min.", "BoltzTraP2, band interpolation and Boltzmann transport, 4 runs (8 atoms, 6 bands): from 13 s (183 irreducible k-points) to 18 s (79 irreducible k-points) on 4 vCPUs (AMD EPYC), summing to 61 s.", "BoltzTraP2, band interpolation and Boltzmann transport (8 atoms, 6 bands, 3,564 irreducible k-points): 51 s on 32 vCPUs (AMD EPYC).", "Together these used 90 vCPU-minutes."]}}